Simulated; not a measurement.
{"formula": "VSiF6", "space_group": "R-3", "property": "band gap and magnetic moments under pressure", "method": {"name": "r²SCAN+U (U = 1 eV on V), from cells of slightly less and more volume with the shape and atoms relaxed, at 0 K", "program": "dft", "known_error": "In our tests of r²SCAN on nine mostly stiff crystals without moments, the gap's dE/d ln V was on average 1.0 eV from the measured one and its dE/dP 7 meV per GPa, though a soft crystal's error per GPa can be many times that, and those tests say nothing of a magnet's slopes."}, "notes": ["The remaining notes are on the crystal's structure and ground state.", "In our tests on five chlorides and bromides, the gap in r²SCAN with a U was up to 1.5 eV too narrow. We have tested no fluoride, whose gap may be several eV too narrow.", "r²SCAN+U can choose the wrong magnetic order, or give one to a crystal that really has none."], "caution": "The crystal's structure or ground state is in some doubt; see the notes after the results.", "values": {"gap_slope_with_pressure_meV_per_GPa": 44.1, "gap_slope_with_log_volume_eV": -1.33, "least_direct_gap_slope_with_log_volume_eV": -2.08, "log_moment_slope_with_log_volume": -0.01, "hydrostatic_bulk_modulus_GPa": 30.2}, "structure": {"cell": {"a": 4.933, "c": 13.118}, "sites": [["V", "3a", 0, 0, 0], ["Si", "3b", 0, 0, 0.5], ["F", "18f", 0.027, 0.2925, 0.5744]], "relaxed_in": "r²SCAN+U (U = 1 eV on V)", "starting_structure": "a calculated one from the Alexandria database"}, "ground_state": {"method": "r²SCAN+U", "program": "dft", "energy_above_hull_meV_per_atom": 0, "band_gap_eV": 3.82, "magnetic_order": "ferromagnetic", "kind_of_order_is_decided_in_this_method": false}, "notes_on_the_results": {"notes": ["With 2% less and more volume (steps of 0.02 in ln V), and the shape and atoms relaxed, in the same magnetic order, the pressure changes by +0.66 and −0.55 GPa, which is a bulk modulus of 30.2 GPa. Each 1% of volume changes a by 0.50% and c by −0.01%.", "The r²SCAN+U gap changes by +26 meV when squeezed and by −27 meV when stretched, so dE/d ln V is −1.33 eV and dE/dP is 44.1 meV per GPa.", "The least direct gap changes by +40 meV when squeezed and by −43 meV when stretched, so its dE/d ln V is −2.08 eV and its dE/dP is 68.9 meV per GPa.", "The integral of the spin density's size, which is 0.38 μB per atom, changes by +0.01% when squeezed and by −0.02% when stretched, so d ln m/d ln V is −0.01. The net moment doesn't change.", "The remaining notes are on the crystal's structure and ground state.", "The magnetic order is undecided, since the lowest states are too close to rank with confidence.", "The gap depends on the order: in r²SCAN+U and on the same k-points, another state, with opposed spins and no net moment, has a gap that is 0.12 eV wider."]}, "run_times": {"this_property": ["r²SCAN+U relaxation in a fixed cell, 5 runs (8 atoms, 432 k-points, spin-polarised): from 8 s (1 step) to 12 s (4 steps) on 16 vCPUs, summing to 50 s.", "r²SCAN+U single point with band energies, 2 runs (8 atoms, 432 k-points, bands at 42 k-points, spin-polarised): 14 s each on 4 vCPUs (AMD EPYC).", "r²SCAN+U single point with band energies (8 atoms, 432 k-points, bands at 42 k-points, spin-polarised): 8 s on 16 vCPUs (AMD EPYC).", "Together these used 17 vCPU-minutes."]}}